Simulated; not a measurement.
{"formula": "PbTaSe2", "space_group": "P-6m2", "property": "relaxed structure and formation energy", "method": {"name": "r²SCAN", "program": "our DFT code", "known_error": "On compounds other than oxides and halides in our tests, it missed measured formation enthalpies by 0.06 eV per atom and volumes by 1.6% on average. Its competing phases and elements may have used one too. Put on one zero, their energies agreed within 0.13 meV per atom in nine of ten, but about one magnetic run in fifty ended in another state."}, "notes": ["The values with spin–orbit coupling rest on a further run, with no atom moved. All the others leave it out. In our tests on six compounds, our DFT code and VASP differed by 0.01 eV per atom on average in the coupling's effect on the formation energy.", "The hull is built from a list of measured and predicted phases of these elements, in the same method. Most of those were relaxed by a learned potential and then loosely by DFT, which in a few left the potential's cell as it was.", "In our tests the cohesive energies of 22 transition metals missed by 0.4 eV per atom on average, and a compound carries its elements' errors in proportion.", "Without spin–orbit coupling, which lowers free atoms of Tl, Pb, Bi and Po, the cohesive energy is too high.", "The states at the Fermi level are averaged over about 0.1 eV.", "The formation energy is relative to fcc Pb, bcc Ta and trigonal Se."], "caution": "Some of these results are doubtful; see the notes after them.", "values": {"formation_energy_eV_per_atom": -0.766, "energy_above_hull_meV_per_atom": 0, "cohesive_energy_eV_per_atom": 4.72, "band_gap_eV": 0.0, "states_at_fermi_level_per_eV_per_atom": 0.44, "unenhanced_sommerfeld_coefficient_mJ_per_K2_per_mol_of_atoms": 1.04, "density_g_per_cm3": 9.25, "volume_Å3_per_atom": 24.51, "magnetic_order": "none", "formation_energy_with_spin_orbit_eV_per_atom": -0.755, "band_gap_with_spin_orbit_eV": 0.0, "states_at_fermi_level_with_spin_orbit_per_eV_per_atom": 0.47, "dimensions_of_bonding": 3, "is_polar": false, "nearest_neighbours_Å": {"Ta–Se": 2.59, "Pb–Se": 3.06}, "neighbours": {"Pb": "2 Se at 3.06 Å (180° apart) and 6 Pb at 3.47 Å", "Ta": "6 Se at 2.59 Å and 6 Ta at 3.47 Å [TaSe₆ trigonal prism]", "Se": "3 Ta at 2.59 Å and 1 Pb at 3.06 Å"}, "lowest_mixture_of_other_formulas": [{"formula": "PbTa3Se6", "space_group": "P6_3/mcm", "share_of_atoms": 0.833, "formation_energy_eV_per_atom": -0.897, "structure_is_by_analogy": true}, {"formula": "Pb", "share_of_atoms": 0.167}], "energy_above_that_mixture_meV_per_atom": -19}, "measured": ["Measured at an unlisted temperature: a = 3.440 Å and c = 9.350 Å (Physica B and C (Netherland) 99, 121, 1980; COD 1537921). The relaxed volume is 2.3% larger. In the measured cell, the relaxed fractional coordinates put every atom within 0.14 Å of its measured place.", "The measured Debye temperature is 161 K, from the low-temperature heat capacity, on a single crystal (Zhang et al., arXiv:1511.04673, 2015).", "Another published value of the Debye temperature is 144 K, from the low-temperature heat capacity, on a single crystal (Sankar et al., arXiv:1511.05295, 2015).", "The measured electron–phonon coupling is 0.74, by McMillan's formula from the critical temperature, on a single crystal (Sankar et al., arXiv:1511.05295, 2015).", "The measured superconducting critical temperature is 3.78 K, from the heat capacity's jump, on a single crystal (Sankar et al., arXiv:1511.05295, 2015).", "The measured Sommerfeld coefficient is 5.96 mJ/K² per mole of formula units, from the heat capacity, on a single crystal (Sankar et al., arXiv:1511.05295, 2015).", "Measured: Sommerfeld coefficient 1.49 mJ/(K² mol of atoms) (from the heat capacity, on a single crystal).", "Measured: band gap 0 eV (a metal, no gap).", "Measured: volume 23.96 Å³/atom (diffraction)."], "structure": {"cell": {"a": 3.468, "c": 9.415}, "sites": [["Pb", "1a", 0, 0, 0], ["Ta", "1d", "1/3", "2/3", 0.5], ["Se", "2g", 0, 0, 0.325]], "relaxed_in": "r²SCAN", "before_relaxation": {"source": "a measured one from the Crystallography Open Database", "space_group": "P-6m2", "cell": {"a": 3.44, "c": 9.35}, "sites": [["Pb", "1a", 0, 0, 0], ["Ta", "1d", "1/3", "2/3", 0.5], ["Se", "2g", 0, 0, 0.31]]}}, "notes_on_the_results": {"notes": ["DFT reaches this structure both by itself and after a learned potential has taken the relaxation's first steps. No distortion of lower symmetry was looked for, except any that an order of spins or orbitals brings, so the crystal may be unstable against one.", "Another structure of this formula, one built by analogy with a form of PbTaS₂, in space group P6_3/mmc, lies 2 meV per atom below the crystal, which counts as a tie, and has nearly the same volume.", "The relaxed crystal is itself among the listed phases, one from the Materials Project, and the Materials Project or the COD lists a sample in its space group.", "No lower state came from starting with parallel spins."]}, "run_times": {"relaxation_and_ground_state": ["Our DFT code, r²SCAN single point, 5 runs (4 atoms): from 7 s (400 k-points, light settings) to 11 s (400 k-points, spin-polarised, light settings) on 4 vCPUs (AMD EPYC), summing to 49 s.", "Our DFT code, r²SCAN relaxation, 2 runs (4 atoms, 5 steps): 8 s (192 k-points) and 15 s (484 k-points) on 4 vCPUs (AMD EPYC).", "Our DFT code, r²SCAN relaxation (4 atoms, 2,527 k-points, 5 steps): 16 s on 16 vCPUs (AMD EPYC).", "Our DFT code, r²SCAN single point with band energies (4 atoms, 605 k-points, bands at 184 k-points): 18 s on 4 vCPUs (AMD EPYC).", "Our DFT code, r²SCAN single point with density of states (4 atoms, 1,734 k-points): 22 s on 4 vCPUs (AMD EPYC).", "Our DFT code, r²SCAN+SOC single point with density of states (4 atoms, 1,734 k-points): 16 s on 16 vCPUs (AMD EPYC).", "Together these used 16 vCPU-minutes."]}}